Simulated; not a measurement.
{"formula": "CaBi2NpO8", "space_group": "Cmmm", "property": "electric field gradients and quadrupole couplings", "method": {"name": "r²SCAN", "program": "dft", "known_error": "In our tests on 74 crystals, none a known magnet or with a U, 83 quadrupole couplings lay typically 10% from the measured ones, but small ones can be far off, and in four salts with nearly degenerate d orbitals Fe's Mössbauer splittings were mostly 1.6 to 3 times too large."}, "notes": ["The gradients are for atoms at rest. Vzz is the tensor's principal value of largest size. A coupling is the size of eQVzz/h, for the isotope's tabulated quadrupole moment Q (Stone, IAEA, INDC(NDS)-0833, 2021, and for Bi arXiv:2503.19488). A site's number counts its element's sites in the structure's order. The gradients are calculated with harder PAW data than usual, which can change the gradients at elements other than Bi by about a tenth.", "Spin–orbit coupling is left out, which can move the gradients at and beside Bi and Np. In our tests it moved some heavy elements' by next to nothing, and Bi's in Bi₂Se₃ by over half.", "The gradients are those of the magnetic state, whose order, uneven filling of the orbitals or slight distortion can give a site a gradient or an asymmetry that the structure's symmetry forbids. Where it makes a site's atoms differ, the largest is given. An NQR line leaves out the hyperfine field of that order, which would split it.", "The remaining notes are on the crystal's structure and ground state.", "A partly filled 5f shell has several states in r²SCAN, and a calculation can end in one that is up to 0.1 eV per atom above the lowest, with another gap and another ranking of the magnetic orders.", "The ground state's moments on neptunium are the spins alone, without the orbital moments that spin–orbit coupling brings. The real moments on neptunium, and their order, may be quite different, or they may vanish.", "r²SCAN can give a metal moments that are too large, or that the real one lacks, and can choose the wrong order."], "caution": "Some of these results are doubtful; see the notes after them.", "structure": {"cell": {"a": 7.169, "b": 7.251, "c": 6.952}, "sites": [["Ca", "2a", 0, 0, 0], ["Bi", "4l", 0, 0.5, 0.2472], ["Np", "2d", 0, 0, 0.5], ["O", "4i", 0, 0.317, 0], ["O", "4j", 0, 0.3013, 0.5], ["O", "8o", 0.1867, 0, 0.2818]], "relaxed_in": "r²SCAN", "starting_structure": "a calculated one from the Alexandria database"}, "values": {"sites": {"Ca": {"Vzz_1e21_V_per_m2": 3.89, "asymmetry": 0.53, "isotope": "43Ca", "quadrupole_coupling_size_MHz": 3.84, "highest_NQR_line_MHz": 0.798}, "Bi": {"Vzz_1e21_V_per_m2": -24.4, "asymmetry": 0.36, "Vzz_axis": "along c", "isotope": "209Bi", "quadrupole_coupling_size_MHz": 249, "highest_NQR_line_MHz": 41.0}, "Np": {"Vzz_1e21_V_per_m2": null}, "O1": {"Vzz_1e21_V_per_m2": 14.4, "asymmetry": 0.14, "isotope": "17O", "quadrupole_coupling_size_MHz": 8.91, "highest_NQR_line_MHz": 2.66}, "O2": {"Vzz_1e21_V_per_m2": -8.88, "asymmetry": 0.84, "isotope": "17O", "quadrupole_coupling_size_MHz": 5.5, "highest_NQR_line_MHz": 1.49}, "O3": {"Vzz_1e21_V_per_m2": 6.61, "asymmetry": 0.09, "isotope": "17O", "quadrupole_coupling_size_MHz": 4.09, "highest_NQR_line_MHz": 1.22}}}, "ground_state": {"method": "r²SCAN", "program": "dft", "energy_above_hull_meV_per_atom": 70, "magnetic_order": "ferromagnetic", "kind_of_order_is_decided_in_this_method": false}, "notes_on_the_results": {"notes": ["In 10²¹ V/m², Vzz comes out as −18.1 (asymmetry 0.32) at Np. That isn't given as a value, since the f shell may be partly filled, and this calculation can't be relied on for which of its orbitals are filled.", "By Löwdin's projections, Bi's p orbital along the axis of Vzz holds 0.55 electrons, and the two across it 0.51 each on average. These counts move charge from anions to cations, so they compare only between sites with like neighbours, and to about 0.03 electron. In our tests an imbalance of under 0.2 electron followed the gradient poorly.", "At Ca, O1, O2 and O3, a coarser mesh of k-points may change the gradient by up to a quarter, or by 0.04 × 10²¹ V/m² where it is small.", "Where the asymmetry is near 1, Vzz's sign and axis say little.", "The remaining notes are on the crystal's structure and ground state.", "The magnetic order is undecided, since the lowest states are too close to rank with confidence.", "r²SCAN puts the filled 5f levels of neptunium too high and the empty ones too low, which can close a gap, and then makes its magnetic order unreliable. Such salts are usually insulators, so the real crystal may well have a gap."]}, "run_times": {"this_property": ["r²SCAN single point with electric field gradients, 2 runs (12 atoms, spin-polarised, 800 eV cutoff): 98 s (500 k-points) and 3.8 min (972 k-points) on 16 vCPUs (Intel Xeon).", "r²SCAN single point (12 atoms, 500 k-points, spin-polarised): 14 s on 16 vCPUs (AMD EPYC).", "Together these used 91 vCPU-minutes."]}}